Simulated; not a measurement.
{"formula": "Sc6Rh2Pd", "space_group": "Fmmm", "property": "orbital make-up of the electronic states", "method": {"name": "r²SCAN, with Löwdin's projections of the states", "program": "our DFT code", "known_error": "In our tests on 61 crystals, our DFT code and VASP agreed within 0.05 eV on a centre and 1 point on a share nine times in ten, but another choice of orbitals often changes a share by 10 to 60% of itself, and typically moves a centre by 0.1 eV, or by 0.3 for an early metal's d and 0.7 for a metal's p."}, "notes": ["Our DFT code projects the states on free atoms' orbitals, made orthogonal by Löwdin's method, and our own script averages over energy, so counts and shares are approximate.", "A shell's centre is the mean energy of the middle 80% of its filled states, over all its element's atoms, and its marks are the means around their 10% and 90% points. Its count includes its share of the bonds, so a formally empty shell has one too.", "Energies are from the Fermi level, and states are counted down to −12 eV, or −17 for Sc 3d. A shell may have gaps between its marks, so its centre is a mean and needn't be a level. Weight in a distant band can pull a mark far out, and the centre too.", "Densities of states are of both spins, and are converged to about 5%, except beside narrow peaks and in dips. Those at the Fermi level are averaged over about 0.1 eV, so beside a steep edge they take in its tail.", "The rest of the states lies in shells that aren't named, such as most elements' outer s, or in no orbital, as between the atoms. Most metals' empty p shells aren't projected on, so their neighbours' counts and shares take in part of that weight.", "The d shell of Sc is wide enough to take in part of the neighbours' states, so its weight in the filled states and at the Fermi level can be too high.", "The remaining notes are on the crystal's structure and ground state.", "r²SCAN can give a metal moments that are too large, or that the real one lacks, and can choose the wrong order."], "structure": {"cell": {"a": 4.659, "b": 10.826, "c": 13.971}, "sites": [["Sc", "8h", 0, 0.3545, 0], ["Sc", "16m", 0, 0.1442, 0.1691], ["Rh", "8i", 0, 0, 0.3341], ["Pd", "4a", 0, 0, 0]], "relaxed_in": "r²SCAN", "starting_structure": "a calculated one from the Alexandria database"}, "values": {"filled_shells": {"Sc 3d": {"electrons_per_atom": 1.8, "centre_eV": -1.62, "lower_mark_eV": -3.7, "upper_mark_eV": -0.2}, "Rh 4d": {"electrons_per_atom": 8.5, "centre_eV": -2.74, "lower_mark_eV": -3.7, "upper_mark_eV": -1.7}, "Pd 4d": {"electrons_per_atom": 9.3, "centre_eV": -3.77, "lower_mark_eV": -4.3, "upper_mark_eV": -2.5}}, "states_at_the_fermi_level_per_eV_per_atom": 0.55, "mean_states_per_eV_per_atom_in_ranges_from_the_fermi_level": {"−1.5 to 0 eV": 0.71, "−0.3 to 0 eV": 0.82, "0 to 0.3 eV": 0.56, "0 to 1.5 eV": 0.97}, "shares_at_the_fermi_level_percent": {"Sc 3d": 66, "Rh 4d": 12, "Pd 4d": 3, "the rest": 19}, "states_at_the_fermi_level_per_eV_per_atom_of_its_element": {"Sc 3d": 0.54, "Rh 4d": 0.29, "Pd 4d": 0.17}}, "ground_state": {"method": "r²SCAN", "program": "our DFT code", "energy_above_hull_meV_per_atom": 72, "magnetic_order": "ferromagnetic"}, "notes_on_the_results": {"notes": ["Within 1.5 eV of the Fermi level the density of states, per eV and atom and averaged over about 0.1 eV, is highest (1.69) at +1.05 eV. Within 1.5 eV of the Fermi level it is lowest (0.45) at the lower end of that range."]}, "run_times": {"this_property": ["Our DFT code, r²SCAN single point with density of states (9 atoms, 9×9×9 k-mesh, 16×16×16 k-mesh for the density of states, spin-polarised): 3.2 min on 16 vCPUs (Intel Xeon)."]}}